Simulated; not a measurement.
{"formula": "Mn12N5", "space_group": "P-31m", "property": "relaxed structure and formation energy", "method": {"name": "r²SCAN", "program": "dft", "known_error": "On magnetic metals in our tests, it missed measured formation enthalpies by 0.08 eV per atom and volumes by 2% on average. Its competing phases and elements may have used any of our builds. Put on one zero, their energies agreed within 0.13 meV per atom in nine of ten, but about one magnetic run in fifty ended in another state."}, "notes": ["A learned potential took the relaxation's first steps, and DFT finished it. No distortion of lower symmetry was looked for, except any that an order of spins or orbitals brings, so the crystal may be unstable against one.", "The hull is built from a list of measured and predicted phases of these elements, in the same method. Most of those were relaxed by a learned potential and then loosely by DFT, which in a few left the potential's cell as it was.", "In our tests the cohesive energies of 22 transition metals missed by 0.4 eV per atom on average, and a compound carries its elements' errors in proportion.", "The states at the Fermi level are averaged over about 0.1 eV.", "A label such as Mn1 counts that element's sites, in the structure's order.", "The formation energy is relative to antiferromagnetic δ-Mn (lower in r²SCAN than its usual form) and N₂ molecules.", "Our list of phases has no other structure of this formula, so none was compared.", "r²SCAN can give a metal moments that are too large, or that the real one lacks, and can choose the wrong order.", "r²SCAN's large moments on Mn made several metals' volumes over 5% too large in our tests."], "caution": "Some of these results are doubtful; see the notes after them.", "values": {"formation_energy_eV_per_atom": -0.395, "energy_above_hull_meV_per_atom": 44, "cohesive_energy_eV_per_atom": 4.08, "band_gap_eV": 0.0, "states_at_fermi_level_per_eV_per_atom": 0.44, "unenhanced_sommerfeld_coefficient_mJ_per_K2_per_mol_of_atoms": 1.04, "density_g_per_cm3": 6.2, "volume_Å3_per_atom": 11.49, "magnetic_order": "ferrimagnetic", "kind_of_order_is_decided_in_this_method": true, "net_moment_μB_per_formula_unit": 0.2, "dimensions_of_bonding": 3, "is_polar": false, "nearest_neighbours_Å": {"Mn–N": 1.99}, "neighbours": {"Mn1": "3 N (1 at 2.01 and 2 at 2.05 Å) and 12 Mn at 2.81 to 2.88 Å", "Mn2": "3 N (1 at 2.00 and 2 at 2.01 Å) and 12 Mn at 2.82 to 2.88 Å", "Mn3": "2 N at 1.99 and 2.01 Å (132° apart) and 12 Mn at 2.79 to 2.88 Å", "N1": "6 Mn at 2.01 Å [NMn₆ octahedron]", "N2": "6 Mn (2 at 2.00 and 4 at 2.01 Å) [NMn₆ octahedron]", "N3": "6 Mn (2 at 1.99, 2 at 2.01 and 2 at 2.05 Å) [NMn₆ octahedron]"}, "lowest_mixture_of_other_formulas": [{"formula": "Mn4N", "space_group": "Pm-3m", "share_of_atoms": 0.529, "formation_energy_eV_per_atom": -0.31, "structure_is_from": "the Materials Project"}, {"formula": "Mn3N2", "space_group": "I4/mmm", "share_of_atoms": 0.471, "formation_energy_eV_per_atom": -0.585, "structure_is_from": "the Materials Project"}], "energy_above_that_mixture_meV_per_atom": 44}, "structure": {"cell": {"a": 9.896, "c": 4.604}, "sites": [["Mn", "6k", 0.167, 0, 0.2468], ["Mn", "6k", 0.3356, 0, 0.7478], ["Mn", "12l", 0.168, 0.5006, 0.2456], ["N", "1a", 0, 0, 0], ["N", "3f", 0.5, 0, 0], ["N", "6j", 0.1692, 0.8308, 0.5]], "relaxed_in": "r²SCAN", "before_relaxation": {"source": "a guess, made by putting other elements into another crystal's structure, and relaxing or resizing it with learned potentials", "space_group": "P-31m", "cell": {"a": 9.711, "c": 4.441}, "sites": [["Mn", "6k", 0.1683, 0, 0.2417], ["Mn", "6k", 0.3303, 0, 0.7581], ["Mn", "12l", 0.1673, 0.5008, 0.2485], ["N", "1a", 0, 0, 0], ["N", "3f", 0.5, 0, 0], ["N", "6j", 0.167, 0.833, 0.5]]}}, "notes_on_the_results": {"notes": ["Through their 3 N, Mn1 and Mn2 each share an edge with 1 Mn, and corners with 13 Mn (Mn–N–Mn 88 to 180°). Through its 2 N, Mn3 shares corners with 10 Mn (Mn–N–Mn 88 to 180°).", "The relaxed crystal is itself among the listed phases, one built by analogy with a form of Fe₁₂N₅.", "A non-collinear magnetic order, of which none was calculated, is likely to be lower.", "In its magnetic order, a distortion strains the crystal by up to 0.9% and shifts atoms by up to 0.06 Å, which is averaged out in the structure that is given. Before that averaging, 1/3 of Mn1 has 3 N (1 at 1.95 and 2 at 2.09 Å) and 2/3 has 3 N (1 at 2.02, 1 at 2.03 and 1 at 2.04 Å); 1/3 of Mn3 has 2 N at 1.97 and 2.02 Å, 1/3 has 2 N at 2.02 and 2.04 Å and 1/3 has 2 N at 1.94 and 2.01 Å; 1/3 of Mn2 has 3 N (1 at 1.96 and 2 at 2.03 Å) and 2/3 has 3 N (1 at 1.99, 1 at 2.02 and 1 at 2.03 Å)."]}, "run_times": {"relaxation_and_ground_state": ["The learned potential PET-OMat, first guess at the structure, which DFT may not use (34 atoms): 9 s on 4 vCPUs (AMD EPYC).", "r²SCAN single point, 111 runs: from 9 s (34 atoms, 128 k-points, light settings) to 2.4 min (34 atoms, 128 k-points, spin-polarised, light settings) on 16 vCPUs, summing to 87 min.", "r²SCAN relaxation, 6 runs (spin-polarised): from 59 s (34 atoms, 128 k-points, 8 steps) to 4.4 min (68 atoms, 56 k-points, 8 steps) on 16 vCPUs (AMD EPYC), summing to 12 min.", "r²SCAN single point with band energies (34 atoms, 210 k-points, bands at 180 k-points, spin-polarised): 2.2 min on 16 vCPUs (AMD EPYC).", "Together these used 27 vCPU-hours."]}}